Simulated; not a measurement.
{"formula": "Eu4OBr6", "space_group": "P6_3mc", "property": "Mössbauer parameters", "of": {"nucleus": "151Eu"}, "method": {"name": "r²SCAN+rVV10", "program": "dft", "known_error": "In our tests its isomer shifts missed 26 measured ones by 1.3 mm/s on average, of a range of 14."}, "notes": ["The parameters are for atoms at rest. Velocities are for the γ ray of 21.54 keV. The coupling is eQVzz, for the ground level's tabulated quadrupole moment Q of +903 mb (Stone, IAEA, INDC(NDS)-0833, 2021). A site's number counts its element's sites in the structure's order.", "The isomer shift is against EuF₃, from the density at the nucleus by a straight line that is fitted to the measured shifts of 26 sites. It spreads the shifts of Eu(II) about half as widely again as they are measured. For Eu(III) it has held only in oxides and a fluoride. Beside Cl and Br, r²SCAN left that ion partly divalent, and its shift 4 mm/s too low. We haven't compared this nucleus's calculated couplings with measured ones.", "Spin–orbit coupling is left out, which can move the gradients at and beside Eu. In our tests it moved some heavy elements' by next to nothing, and Bi's in Bi₂Se₃ by over half.", "The gradients are those of the magnetic state, whose order, uneven filling of the orbitals or slight distortion can give a site a gradient or an asymmetry that the structure's symmetry forbids.", "The line was fitted to shifts from −13.6 to +0.8 mm/s, so one outside that range may be further off.", "The remaining notes are on the crystal's structure and ground state.", "r²SCAN can make the volume of a compound of divalent Eu 5% too small.", "r²SCAN puts europium's filled 4f states too high, so the real gap may be much wider than r²SCAN's.", "r²SCAN+rVV10 can choose the wrong magnetic order, or give one to a crystal that really has none."], "structure": {"cell": {"a": 9.734, "c": 7.421}, "sites": [["Eu", "2b", "1/3", "2/3", 0], ["Eu", "6c", 0.2002, 0.7998, 0.4151], ["O", "2b", "1/3", "2/3", 0.3149], ["Br", "6c", 0.1376, 0.8624, 0.028], ["Br", "6c", 0.4668, 0.5332, 0.7102]], "relaxed_in": "r²SCAN+rVV10", "starting_structure": "a measured one from the Crystallography Open Database"}, "values": {"sites": {"Eu1": {"isomer_shift_mm_per_s": -13.9, "quadrupole_coupling_mm_per_s": -29.86, "Vzz_1e21_V_per_m2": -23.8, "asymmetry": 0, "Vzz_axis": "along c (towards a neighbouring O)"}, "Eu2": {"isomer_shift_mm_per_s": -13.6, "quadrupole_coupling_mm_per_s": -24.24, "Vzz_1e21_V_per_m2": -19.3, "asymmetry": 0.13, "Vzz_axis": "towards a neighbouring O"}}, "mean_isomer_shift_mm_per_s": -13.7}, "ground_state": {"method": "r²SCAN+rVV10", "program": "dft", "energy_above_hull_meV_per_atom": 0, "magnetic_order": "ferromagnetic"}, "notes_on_the_results": {"notes": ["No hyperfine field is given, since in our tests at Eu and Gd its contact part was 3 to 8 times the whole measured field."]}, "run_times": {"this_property": ["r²SCAN+rVV10 single point with electric field gradients (22 atoms, 96 k-points, spin-polarised): 1.7 min on 16 vCPUs (AMD EPYC)."]}}